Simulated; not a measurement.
{"formula": "Cs2PbF6", "space_group": "P-3m1", "property": "elastic stiffness", "method": {"name": "r²SCAN, from the stresses under strains of about 1% with the atoms relaxed, at 0 K", "program": "dft", "known_error": "In our tests of r²SCAN on semiconductors and insulators without moments, the bulk modulus was typically 6% from the measured one (167 crystals), and the shear modulus 4%, mostly too high (57)."}, "notes": ["The constants are the independent ones, in Voigt's notation, with x along a and y in the plane of a and b.", "The first three moduli are a polycrystal's, as Hill's means of Reuss's and Voigt's bounds, and they give the sound speeds and the Debye temperature. The hydrostatic bulk modulus is a single crystal's, in the limit of zero pressure. The minimum conductivity is Cahill's estimate of what vibrations alone would carry in the same solid fully disordered, at high temperature, and isn't the crystal's.", "An elastically stable crystal can still have unstable vibrations.", "The values leave out spin–orbit coupling.", "The remaining notes are on the crystal's structure and ground state.", "The gap of a halide in r²SCAN is typically 25 to 35% too narrow, by our tests."], "caution": "The crystal's structure or ground state is in some doubt; see the notes after the results.", "structure": {"cell": {"a": 6.429, "c": 5}, "sites": [["Cs", "2d", "1/3", "2/3", 0.2964], ["Pb", "1a", 0, 0, 0], ["F", "6i", 0.1569, 0.8431, 0.7743]], "relaxed_in": "r²SCAN", "starting_structure": "a calculated one, made by putting other elements into a structure from the Materials Project or the Crystallography Open Database and relaxing it with the learned potential PET-OMat"}, "values": {"bulk_modulus_GPa": 24.3, "shear_modulus_GPa": 11.9, "young_modulus_GPa": 30.6, "poisson_ratio": 0.29, "elastically_stable": true, "elastic_constants_GPa": {"C11": 42.4, "C12": 18.6, "C13": 16.7, "C33": 32.0, "C44": 13.6, "C14": -2.3}, "density_g_per_cm3": 5.45, "hydrostatic_bulk_modulus_GPa": 24.0, "bulk_modulus_bounds_GPa": [24.0, 24.5], "shear_modulus_bounds_GPa": [11.6, 12.1], "universal_anisotropy_index": 0.25, "bulk_over_shear_modulus": 2.04, "young_moduli_along_x_y_z_GPa": [30.1, 30.1, 22.9], "linear_compressibilities_along_x_y_z_per_TPa": [11.0, 11.0, 19.8], "longitudinal_sound_speed_km_per_s": 2.71, "transverse_sound_speed_km_per_s": 1.48, "mean_sound_speed_km_per_s": 1.65, "debye_temperature_K": 181, "minimum_lattice_thermal_conductivity_W_per_m_K": 0.43}, "ground_state": {"method": "r²SCAN", "program": "dft", "energy_above_hull_meV_per_atom": 0, "magnetic_order": "none"}, "notes_on_the_results": {"notes": ["The remaining notes are on the crystal's structure and ground state.", "Learned potentials relaxed some other structures of this formula and put them higher, and DFT didn't calculate them, so one may still be lower."]}, "run_times": {"this_property": ["r²SCAN relaxation in a fixed cell for the elastic constants, 4 runs (9 atoms, 150 k-points, 4 steps): 9 to 17 s each on 16 vCPUs (Intel Xeon), summing to 53 s.", "r²SCAN relaxation in a fixed cell for the elastic constants (9 atoms, 150 k-points, 1 step): 10 s on 4 vCPUs (Intel Xeon).", "Together these used 15 vCPU-minutes."]}}